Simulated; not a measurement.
{"formula": "Y2Co3Ru", "space_group": "R-3m", "property": "magnetocrystalline anisotropy and orbital moments", "method": {"name": "r²SCAN with spin–orbit coupling, in the projected form, by second variation, summed by tetrahedra, without the spins' canting", "program": "dft", "known_error": "On 20 ferromagnetic metals in our tests, given their measured structures and orders, it had the measured easy direction for 16 and the anisotropy constant within a factor of two for 10, but another order can reverse its sign. r²SCAN has no unique form for spins that can tilt. On 60 random magnets with small cells, in the DFT code but with smearing, older PAW data and coarser k-meshes, the spin–orbit part in its multicollinear form, which we trust less, differed from the projected form's by a median of 21%, and had the other sign for 6."}, "notes": ["The anisotropy is for 0 K, and includes the dipolar energy. We haven't tested the orbital moments against measurements.", "The remaining notes are on the crystal's structure and ground state.", "r²SCAN puts the magnetic metals Cr, Fe and Co too low in energy beside many of their compounds, so one that has been made can seem unstable, most of all where that element is among its competing phases.", "r²SCAN can give a metal moments that are too large, or that the real one lacks, and can choose the wrong order."], "caution": "The crystal's structure or ground state is in some doubt; see the notes after the results.", "values": {"anisotropy_constant_MJ_per_m3": -1.15, "anisotropy_energy_meV_per_magnetic_atom": -0.18, "easy_plane_at_right_angles_to": "c", "direction_is_clear_of_the_k_point_error": true, "field_that_turns_it_out_of_the_plane_T": 5.5, "spin_magnetisation_T": 0.53, "orbital_moments_μB": {"spins along c": {"Y": -0.013, "Co": 0.09, "Ru": 0.042}, "spins along a": {"Y": -0.011, "Co": 0.094, "Ru": 0.038}}}, "structure": {"cell": {"a": 5.202, "c": 12.482}, "sites": [["Y", "6c", 0, 0, 0.3732], ["Co", "9d", 0.5, 0, 0.5], ["Ru", "3a", 0, 0, 0]], "relaxed_in": "r²SCAN", "starting_structure": "a calculated one from the Alexandria database"}, "ground_state": {"method": "r²SCAN", "program": "dft", "energy_above_hull_meV_per_atom": 22, "magnetic_order": "ferromagnetic"}, "notes_on_the_results": {"notes": ["Spin–orbit coupling is added to the collinear state by second variation. In r²SCAN the spin moments within atomic spheres are Y −0.28, Co 1.68, Ru 0.94 μB. The magnetic atoms are taken to be those of Co and Ru.", "The spins lie in the plane at right angles to c. Along c they cost 0.175 meV per magnetic atom more, so K = −1.15 MJ/m³, to within about 0.02 from the k-points and how they are summed.", "In meV per magnetic atom, the energy along a less that along c is made of −0.165 from spin–orbit coupling in second variation with smearing, −0.004 from removing the smearing and −0.006 from the dipolar fields between the atoms (without a sample's shape). Half the change in each element's spin–orbit energy is Y −0.002, Co −0.048, Ru −0.111. That splits what two elements cause together equally between them, and would add up to the first part if second order were exact.", "Orbital moments are means over a site's atoms, projected on orthogonalised (Löwdin) atomic orbitals, in second variation, and positive where parallel to the atom's spin.", "As a magnet it has no easy axis, and so no magnetic hardness.", "The dipolar part is summed over the spin density of the run without spin–orbit coupling. It leaves out each atom's field on itself, taking an atom to be all the points that lie nearest to it. With touching spheres as the atoms, it would be −0.007 meV per magnetic atom, in place of −0.006.", "In its projected form, r²SCAN sees the spin density only along the direction that is being tested, so a tilt of the spins away from that direction has no exchange field. Symmetry lets the spins cant when they lie along some of these directions. The projected form leaves out the energy of that canting, which can exceed the whole anisotropy, and reverse its sign.", "The finest k-mesh has 3,456 points. The directions' energies are summed on it by tetrahedra, which have no smearing but converge more slowly with the k-mesh. The density, the spin and orbital moments and the elements' shares have a Gaussian smearing of 0.1 eV. The PAW data and the cutoff, of 561 eV, are the defaults of the DFT code.", "The remaining notes are on the crystal's structure and ground state.", "The search of magnetic orders also led to another form, with space group C2/m and 16.33 Å³ per atom, which is 4 meV per atom lower.", "The ground state leaves out spin–orbit coupling, which is strong on Ru, and can change or remove the moments, and with them the order and any gap."]}, "run_times": {"this_property": ["r²SCAN single point (6 atoms, 432 k-points, spin-polarised): 23 s on 4 vCPUs (Intel Xeon).", "NumPy and SciPy, dipolar sum over the spin density: 4 s on 4 vCPUs (Intel Xeon).", "r²SCAN single point with force-theorem magnetic anisotropy, continued from the converged state (6 atoms, 432 k-points, 3,456-point k-mesh for the non-self-consistent bands, spin-polarised): 2.7 min on 4 vCPUs (Intel Xeon).", "Together these used 13 vCPU-minutes."]}}